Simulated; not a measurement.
{"formula": "CsNbB2O6", "space_group": "Pmn2_1", "property": "formation and cohesive energy", "units": {"formation energy": "eV per atom", "cohesive energy": "eV per atom"}, "notes": ["The measured volume is a single paper's, mostly at room temperature, and other papers' can differ from it by 1 or 2%.", "These energies are for 0 K, without zero-point motion, and without spin–orbit coupling unless their method names it.", "The starting structure is a measured one from the Crystallography Open Database, with 20 atoms in the primitive cell.", "A method without structure_from relaxed the crystal itself. Its time sums all of its runs on this crystal, with any search of magnetic orders. A method with structure_from starts from that ground state, whose runs its time leaves out, and so does one with relaxed_again_from, which then relaxes the crystal by its own method. Runs on elements and free atoms, which many crystals share, are mostly left out too. Machines differ, so like runs' times can differ severalfold. K-points are counted before symmetry."], "calculated": {"the local density approximation": [{"method": "LDA", "program": "our DFT code", "notes": ["Its PAW files were made for PBE, and in tests two programs' LDA formation energies typically differed by 0.01 eV per atom, and by 0.02 in oxides."], "values": {"formation energy": -2.802}, "volume_above_measured_percent": -3.5, "vCPU_hours": 0.19, "longest_run": "Our DFT code, LDA relaxation (20 atoms, 36 k-points, 7 steps): 32 s on 4 vCPUs (Intel Xeon)"}], "GGAs": [{"method": "BLYP", "program": "our DFT code", "values": {"formation energy": -2.667}, "volume_above_measured_percent": 8.7, "vCPU_hours": 0.25, "longest_run": "Our DFT code, BLYP relaxation (20 atoms, 36 k-points, 9 steps): 43 s on 4 vCPUs (Intel Xeon)"}, {"method": "PBE", "program": "VASP 6.6.1", "values": {"formation energy": -2.525}, "volume_above_measured_percent": 5.3}, {"method": "PBE", "program": "our DFT code", "values": {"formation energy": -2.523}, "volume_above_measured_percent": 5.3, "vCPU_hours": 0.26, "longest_run": "Our DFT code, PBE relaxation (20 atoms, 36 k-points, 8 steps): 37 s on 4 vCPUs (Intel Xeon)"}, {"method": "PBEsol", "program": "our DFT code", "values": {"formation energy": -2.566}, "volume_above_measured_percent": 0.7, "vCPU_hours": 0.22, "longest_run": "Our DFT code, PBEsol relaxation (20 atoms, 36 k-points, 7 steps): 27 s on 4 vCPUs (AMD EPYC)"}, {"method": "PBEsol", "program": "VASP 6.6.1", "values": {"formation energy": -2.571}, "volume_above_measured_percent": 0.7}, {"method": "revPBE", "program": "our DFT code", "values": {"formation energy": -2.405}, "volume_above_measured_percent": 11.0, "vCPU_hours": 0.28, "longest_run": "Our DFT code, revPBE relaxation (20 atoms, 36 k-points, 9 steps): 34 s on 4 vCPUs (AMD EPYC)"}, {"method": "RPBE", "program": "our DFT code", "values": {"formation energy": -2.403}, "volume_above_measured_percent": 13.7, "vCPU_hours": 0.32, "longest_run": "Our DFT code, RPBE single point (20 atoms, 36 k-points, spin-polarised): 38 s on 4 vCPUs (Intel Xeon)"}], "GGAs with dispersion forces": [{"method": "BEEF-vdW", "program": "VASP 6.6.1", "values": {"formation energy": -2.536}, "volume_above_measured_percent": 6.5}, {"method": "optB86b-vdW", "program": "VASP 6.6.1", "values": {"formation energy": -2.652}, "volume_above_measured_percent": 0.6}, {"method": "optB88-vdW", "program": "VASP 6.6.1", "values": {"formation energy": -2.74}, "volume_above_measured_percent": 1.1}, {"method": "PBE+D3", "program": "our DFT code", "values": {"formation energy": -2.53}, "volume_above_measured_percent": 2.1, "vCPU_hours": 0.22, "longest_run": "Our DFT code, PBE+D3 relaxation (20 atoms, 36 k-points, 7 steps): 27 s on 4 vCPUs (AMD EPYC)"}, {"method": "rev-vdW-DF2", "program": "VASP 6.6.1", "values": {"formation energy": -2.645}, "volume_above_measured_percent": 1.0}, {"method": "revPBE+D3", "program": "our DFT code", "values": {"formation energy": -2.413}, "volume_above_measured_percent": 3.2, "vCPU_hours": 0.25, "longest_run": "Our DFT code, revPBE+D3 relaxation (20 atoms, 24 k-points, 8 steps): 31 s on 4 vCPUs (AMD EPYC)"}, {"method": "rVV10", "program": "VASP 6.6.1", "values": {"formation energy": -2.676}, "volume_above_measured_percent": 2.1}, {"method": "vdW-DF-cx", "program": "VASP 6.6.1", "values": {"formation energy": -2.591}, "volume_above_measured_percent": 0.6}, {"method": "vdW-DF2", "program": "VASP 6.6.1", "values": {"formation energy": -2.809}, "volume_above_measured_percent": 6.0}, {"method": "vdW-DF3-opt2", "program": "VASP 6.6.1", "values": {"formation energy": -2.673}, "volume_above_measured_percent": 0.1}], "meta-GGAs": [{"method": "LAK", "program": "VASP 6.6.1", "values": {"formation energy": -2.74}, "volume_above_measured_percent": 2.3}, {"method": "MS2", "program": "VASP 6.6.1", "values": {"formation energy": -2.566}, "volume_above_measured_percent": 1.6}, {"method": "revTPSS", "program": "VASP 6.6.1", "notes": ["In our tests this functional took one or more elements, which it isn't run on, to energies that seem too low by over 0.1 eV per atom. A compound could do the same."], "values": {"formation energy": -2.498}, "volume_above_measured_percent": 3.3}, {"method": "r²SCAN", "program": "our DFT code", "values": {"formation energy": -2.715, "cohesive energy": 6.37}, "volume_above_measured_percent": 1.4, "vCPU_hours": 0.23, "longest_run": "Our DFT code, r²SCAN single point (20 atoms, 126 k-points): 28 s on 4 vCPUs (AMD EPYC)"}, {"method": "r²SCAN", "program": "VASP 6.6.1", "values": {"formation energy": -2.717, "cohesive energy": 6.34}, "volume_above_measured_percent": 1.4}, {"method": "r²SCAN", "program": "ABINIT 10.8.3", "notes": ["With this program's PAW files, the formation energies of some oxides, nitrides and fluorides lay 0.04 to 0.07 eV per atom from another program's in tests."], "values": {"formation energy": -2.71}, "volume_above_measured_percent": 1.4}, {"method": "r²SCAN+D3", "program": "our DFT code", "values": {"formation energy": -2.721}, "volume_above_measured_percent": 0.0, "vCPU_hours": 0.35, "longest_run": "Our DFT code, r²SCAN+D3 single point (20 atoms, 36 k-points, spin-polarised): 42 s on 4 vCPUs (Intel Xeon)"}, {"method": "r²SCAN+D4", "program": "our DFT code", "values": {"formation energy": -2.734}, "volume_above_measured_percent": 0.3, "vCPU_hours": 0.33, "longest_run": "Our DFT code, r²SCAN+D4 single point (20 atoms, 36 k-points, spin-polarised): 43 s on 4 vCPUs (Intel Xeon)"}, {"method": "r²SCAN+rVV10", "program": "our DFT code", "values": {"formation energy": -2.746, "cohesive energy": 6.47}, "volume_above_measured_percent": -0.7, "vCPU_hours": 0.38, "longest_run": "Our DFT code, r²SCAN+rVV10 single point (20 atoms, 36 k-points, spin-polarised): 39 s on 4 vCPUs (Intel Xeon Platinum 8488C)"}, {"method": "SCAN", "program": "VASP 6.6.1", "values": {"formation energy": -2.742}, "volume_above_measured_percent": 0.4}], "hybrid functionals": [{"method": "B3LYP", "program": "our DFT code", "values": {"formation energy": -2.777}, "volume_above_measured_percent": 4.8, "vCPU_hours": 0.67, "longest_run": "Our DFT code, B3LYP relaxation (20 atoms, 12 k-points, 8 steps): 57 s on 16 vCPUs (AMD EPYC)"}, {"method": "HSE06", "program": "our DFT code", "values": {"formation energy": -2.611}, "volume_above_measured_percent": 2.1, "vCPU_hours": 0.63, "longest_run": "Our DFT code, HSE06 relaxation (20 atoms, 12 k-points, 8 steps): 46 s on 16 vCPUs (AMD EPYC)"}, {"method": "HSE06", "program": "VASP 6.6.1", "values": {"formation energy": -2.615}, "volume_above_measured_percent": 2.4}, {"method": "HSE06+D3", "program": "our DFT code", "values": {"formation energy": -2.611}, "volume_above_measured_percent": -1.5, "vCPU_hours": 0.49, "longest_run": "Our DFT code, r²SCAN+rVV10 single point (20 atoms, 36 k-points, spin-polarised): 39 s on 4 vCPUs (Intel Xeon Platinum 8488C)"}, {"method": "HSEsol", "program": "our DFT code", "values": {"formation energy": -2.662}, "volume_above_measured_percent": -1.1, "vCPU_hours": 1.5, "longest_run": "Our DFT code, HSEsol relaxation (20 atoms, 12 k-points, 7 steps): 3.0 min on 16 vCPUs (AMD EPYC)"}, {"method": "PBE0", "program": "our DFT code", "values": {"formation energy": -2.622}, "volume_above_measured_percent": 2.0, "vCPU_hours": 0.72, "longest_run": "Our DFT code, PBE0 relaxation (20 atoms, 12 k-points, 8 steps): 60 s on 16 vCPUs (Intel Xeon)"}, {"method": "r²SCAN0", "program": "our DFT code", "values": {"formation energy": -2.754}, "volume_above_measured_percent": -0.2, "vCPU_hours": 0.73, "longest_run": "Our DFT code, r²SCAN0 relaxation (20 atoms, 12 k-points, 6 steps): 47 s on 16 vCPUs (Intel Xeon)"}, {"method": "r²SCANh", "program": "our DFT code", "values": {"formation energy": -2.73}, "volume_above_measured_percent": 0.7, "vCPU_hours": 0.88, "longest_run": "Our DFT code, r²SCANh single point with band energies (20 atoms, 30 k-points, bands at 4 k-points): 57 s on 16 vCPUs (Intel Xeon)"}]}, "without_a_value": [{"methods": ["AM05 in VASP"], "why": "It ran, and gave no value of this that we count. Its report says: Elemental O couldn't be calculated in AM05, so there is no formation energy."}, {"methods": ["r²SCAN-L in VASP"], "why": "Our set-up doesn't run it."}, {"methods": ["OFR2 in VASP"], "why": "Our set-up doesn't run it."}]}